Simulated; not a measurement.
{"formula": "Sr3Sn2As4", "space_group": "P2_1/c", "property": "infrared spectrum", "method": {"name": "r²SCAN+rVV10, from the harmonic vibrations at Γ and the Born charges, with the response to a field in r²SCAN", "program": "dft", "known_error": "In our tests of r²SCAN on 200 measured infrared and Raman lines of 41 crystals, half of the frequencies were within 1.6% and nine in ten within 7%, soft ones worst, but no intensity was compared with a measurement."}, "notes": ["By symmetry, the optical modes are 27Ag + 27Bg, seen in Raman spectra alone; and 26Au + 25Bu, seen in infrared spectra alone.", "Only a few kinds of bond are examined in naming a mode's motion, so it may also stretch others.", "The lines are at their harmonic, transverse frequencies. Stability away from Γ wasn't calculated. Intensities are areas, averaged over directions and for a mole of the formula as it's written. A relative one has the largest as 100, and is null where symmetry forbids the line. Brackets give the direction of the field that is absorbed. Only the main shares of the kinetic energy are given.", "The values leave out spin–orbit coupling."], "caution": "The crystal's structure or ground state is in some doubt; see the notes after the results.", "structure": {"cell": {"a": 7.716, "b": 19.201, "c": 7.724, "beta": 111.97}, "sites": [["Sr", "4e", 0.2119, 0.1824, 0.009], ["Sr", "4e", 0.2592, 0.0607, 0.511], ["Sr", "4e", 0.263, 0.5615, 0.5058], ["Sn", "4e", 0.2069, 0.6223, 0.0288], ["Sn", "4e", 0.3206, 0.7436, 0.9102], ["As", "4e", 0.0045, 0.0544, 0.7588], ["As", "4e", 0.0227, 0.6826, 0.2224], ["As", "4e", 0.4745, 0.1949, 0.7721], ["As", "4e", 0.4913, 0.0634, 0.2464]], "relaxed_in": "r²SCAN+rVV10", "starting_structure": "a calculated one from the Materials Project"}, "values": {"infrared_active_lines": 51, "strongest_line_cm-1": 141, "its_intensity_km_per_mol": 343, "total_intensity_km_per_mol": 2216, "highest_polar_longitudinal_frequency_cm-1": 246, "lines": [{"frequency_cm-1": 34, "symmetry": "Ag", "relative_intensity": null, "raman_active": true, "kinetic_energy": "Sn 43%, As 35%, Sr 22%"}, {"frequency_cm-1": 38, "symmetry": "Au (∥ b)", "relative_intensity": 0, "raman_active": false, "kinetic_energy": "Sr 43%, As 41%, Sn 16%"}, {"frequency_cm-1": 46, "symmetry": "Au (∥ b)", "relative_intensity": 0, "raman_active": false, "kinetic_energy": "Sr 45%, As 32%, Sn 23%"}, {"frequency_cm-1": 47, "symmetry": "Ag", "relative_intensity": null, "raman_active": true, "kinetic_energy": "Sn 43%, As 38%, Sr 19%"}, {"frequency_cm-1": 57, "symmetry": "Ag", "relative_intensity": null, "raman_active": true, "kinetic_energy": "Sn 50%, As 27%, Sr 23%"}, {"frequency_cm-1": 58, "symmetry": "Bg", "relative_intensity": null, "raman_active": true, "kinetic_energy": "Sn 56%, As 28%, Sr 17%"}, {"frequency_cm-1": 62, "symmetry": "Bu (⊥ b)", "relative_intensity": 0, "raman_active": false, "kinetic_energy": "As 39%, Sn 32%, Sr 29%"}, {"frequency_cm-1": 62, "symmetry": "Bg", "relative_intensity": null, "raman_active": true, "kinetic_energy": "As 39%, Sr 31%, Sn 30%"}, {"frequency_cm-1": 65, "symmetry": "Bg", "relative_intensity": null, "raman_active": true, "kinetic_energy": "As 36%, Sr 36%, Sn 27%"}, {"frequency_cm-1": 66, "symmetry": "Bu (⊥ b)", "relative_intensity": 2, "raman_active": false, "kinetic_energy": "Sn 65%, As 22%"}, {"frequency_cm-1": 69, "symmetry": "Au (∥ b)", "relative_intensity": 0, "raman_active": false, "kinetic_energy": "As 45%, Sr 38%, Sn 17%"}, {"frequency_cm-1": 69, "symmetry": "Bu (⊥ b)", "relative_intensity": 0, "raman_active": false, "kinetic_energy": "As 39%, Sr 39%, Sn 22%"}, {"frequency_cm-1": 71, "symmetry": "Ag", "relative_intensity": null, "raman_active": true, "kinetic_energy": "Sr 38%, As 31%, Sn 31%"}, {"frequency_cm-1": 72, "symmetry": "Bu (⊥ b)", "relative_intensity": 2, "raman_active": false, "kinetic_energy": "As 38%, Sn 32%, Sr 30%"}, {"frequency_cm-1": 74, "symmetry": "Bg", "relative_intensity": null, "raman_active": true, "kinetic_energy": "Sr 50%, As 27%, Sn 23%"}, {"frequency_cm-1": 74, "symmetry": "Bg", "relative_intensity": null, "raman_active": true, "kinetic_energy": "Sn 51%, As 34%"}, {"frequency_cm-1": 74, "symmetry": "Au (∥ b)", "relative_intensity": 5, "raman_active": false, "kinetic_energy": "Sn 59%, As 21%, Sr 21%"}, {"frequency_cm-1": 75, "symmetry": "Ag", "relative_intensity": null, "raman_active": true, "kinetic_energy": "As 41%, Sr 37%, Sn 23%"}, {"frequency_cm-1": 78, "symmetry": "Ag", "relative_intensity": null, "raman_active": true, "kinetic_energy": "Sr 34%, As 34%, Sn 32%"}, {"frequency_cm-1": 78, "symmetry": "Au (∥ b)", "relative_intensity": 1, "raman_active": false, "kinetic_energy": "Sr 39%, As 37%, Sn 24%"}, {"frequency_cm-1": 80, "symmetry": "Bg", "relative_intensity": null, "raman_active": true, "kinetic_energy": "Sr 48%, As 37%, Sn 15%"}, {"frequency_cm-1": 81, "symmetry": "Bu (⊥ b)", "relative_intensity": 2, "raman_active": false, "kinetic_energy": "Sr 51%, As 33%, Sn 15%"}, {"frequency_cm-1": 81, "symmetry": "Ag", "relative_intensity": null, "raman_active": true, "kinetic_energy": "Sr 42%, Sn 32%, As 26%"}, {"frequency_cm-1": 82, "symmetry": "Bg", "relative_intensity": null, "raman_active": true, "kinetic_energy": "Sn 35%, Sr 34%, As 30%"}, {"frequency_cm-1": 84, "symmetry": "Au (∥ b)", "relative_intensity": 0, "raman_active": false, "kinetic_energy": "Sn 38%, Sr 33%, As 29%"}, {"frequency_cm-1": 84, "symmetry": "Bu (⊥ b)", "relative_intensity": 0, "raman_active": false, "kinetic_energy": "Sr 56%, As 23%, Sn 22%"}, {"frequency_cm-1": 85, "symmetry": "Ag", "relative_intensity": null, "raman_active": true, "kinetic_energy": "Sr 44%, As 34%, Sn 22%"}, {"frequency_cm-1": 90, "symmetry": "Bg", "relative_intensity": null, "raman_active": true, "kinetic_energy": "Sr 58%, As 32%"}, {"frequency_cm-1": 91, "symmetry": "Au (∥ b)", "relative_intensity": 0, "raman_active": false, "kinetic_energy": "Sr 57%, As 25%, Sn 18%"}, {"frequency_cm-1": 92, "symmetry": "Ag", "relative_intensity": null, "raman_active": true, "kinetic_energy": "Sr 68%, As 19%"}, {"frequency_cm-1": 93, "symmetry": "Bu (⊥ b)", "relative_intensity": 3, "raman_active": false, "kinetic_energy": "Sr 51%, As 32%, Sn 18%"}, {"frequency_cm-1": 94, "symmetry": "Bg", "relative_intensity": null, "raman_active": true, "kinetic_energy": "Sr 66%, As 18%, Sn 16%"}, {"frequency_cm-1": 94, "symmetry": "Bu (⊥ b)", "relative_intensity": 3, "raman_active": false, "kinetic_energy": "Sr 65%, As 23%"}, {"frequency_cm-1": 96, "symmetry": "Bg", "relative_intensity": null, "raman_active": true, "kinetic_energy": "Sr 64%, As 28%"}, {"frequency_cm-1": 97, "symmetry": "Ag", "relative_intensity": null, "raman_active": true, "kinetic_energy": "Sr 80%"}, {"frequency_cm-1": 97, "symmetry": "Au (∥ b)", "relative_intensity": 0, "raman_active": false, "kinetic_energy": "Sr 47%, Sn 30%, As 23%"}, {"frequency_cm-1": 99, "symmetry": "Ag", "relative_intensity": null, "raman_active": true, "kinetic_energy": "Sr 79%"}, {"frequency_cm-1": 100, "symmetry": "Bu (⊥ b)", "relative_intensity": 8, "raman_active": false, "kinetic_energy": "Sr 73%"}, {"frequency_cm-1": 100, "symmetry": "Bg", "relative_intensity": null, "raman_active": true, "kinetic_energy": "Sr 86%"}, {"frequency_cm-1": 100, "symmetry": "Au (∥ b)", "relative_intensity": 0, "raman_active": false, "kinetic_energy": "Sr 83%"}, {"frequency_cm-1": 101, "symmetry": "Au (∥ b)", "relative_intensity": 0, "raman_active": false, "kinetic_energy": "Sr 56%, As 24%, Sn 20%"}, {"frequency_cm-1": 106, "symmetry": "Bu (⊥ b)", "relative_intensity": 0, "raman_active": false, "kinetic_energy": "Sr 41%, As 41%, Sn 17%"}, {"frequency_cm-1": 108, "symmetry": "Bg", "relative_intensity": null, "raman_active": true, "kinetic_energy": "Sr 52%, As 44%"}, {"frequency_cm-1": 109, "symmetry": "Bu (⊥ b)", "relative_intensity": 5, "raman_active": false, "kinetic_energy": "As 47%, Sr 44%"}, {"frequency_cm-1": 112, "symmetry": "Ag", "relative_intensity": null, "raman_active": true, "kinetic_energy": "Sr 57%, As 33%"}, {"frequency_cm-1": 112, "symmetry": "Au (∥ b)", "relative_intensity": 2, "raman_active": false, "kinetic_energy": "As 53%, Sr 41%"}, {"frequency_cm-1": 113, "symmetry": "Bu (⊥ b)", "relative_intensity": 20, "raman_active": false, "kinetic_energy": "Sr 58%, As 35%"}, {"frequency_cm-1": 114, "symmetry": "Ag", "relative_intensity": null, "raman_active": true, "kinetic_energy": "As 65%, Sr 31%"}, {"frequency_cm-1": 115, "symmetry": "Bg", "relative_intensity": null, "raman_active": true, "kinetic_energy": "As 58%, Sr 29%"}, {"frequency_cm-1": 116, "symmetry": "Au (∥ b)", "relative_intensity": 0, "raman_active": false, "kinetic_energy": "As 58%, Sr 38%"}, {"frequency_cm-1": 117, "symmetry": "Au (∥ b)", "relative_intensity": 4, "raman_active": false, "kinetic_energy": "As 48%, Sr 37%, Sn 15%"}, {"frequency_cm-1": 119, "symmetry": "Bg", "relative_intensity": null, "raman_active": true, "kinetic_energy": "Sr 40%, As 38%, Sn 22%"}, {"frequency_cm-1": 120, "symmetry": "Au (∥ b)", "relative_intensity": 24, "raman_active": false, "kinetic_energy": "As 57%, Sr 35%"}, {"frequency_cm-1": 121, "symmetry": "Bu (⊥ b)", "relative_intensity": 6, "raman_active": false, "kinetic_energy": "As 82%"}, {"frequency_cm-1": 121, "symmetry": "Ag", "relative_intensity": null, "raman_active": true, "kinetic_energy": "As 68%, Sr 31%"}, {"frequency_cm-1": 123, "symmetry": "Bg", "relative_intensity": null, "raman_active": true, "kinetic_energy": "As 71%, Sr 22%"}, {"frequency_cm-1": 124, "symmetry": "Ag", "relative_intensity": null, "raman_active": true, "kinetic_energy": "As 64%, Sr 29%"}, {"frequency_cm-1": 129, "symmetry": "Bu (⊥ b)", "relative_intensity": 71, "raman_active": false, "kinetic_energy": "Sr 55%, As 43%"}, {"frequency_cm-1": 130, "symmetry": "Ag", "relative_intensity": null, "raman_active": true, "kinetic_energy": "Sr 58%, As 32%"}, {"frequency_cm-1": 131, "symmetry": "Au (∥ b)", "relative_intensity": 13, "raman_active": false, "kinetic_energy": "Sr 48%, As 48%"}, {"frequency_cm-1": 131, "symmetry": "Ag", "relative_intensity": null, "raman_active": true, "kinetic_energy": "Sr 50%, As 47%"}, {"frequency_cm-1": 133, "symmetry": "Bg", "relative_intensity": null, "raman_active": true, "kinetic_energy": "Sr 50%, As 46%"}, {"frequency_cm-1": 133, "symmetry": "Au (∥ b)", "relative_intensity": 0, "raman_active": false, "kinetic_energy": "As 51%, Sr 43%"}, {"frequency_cm-1": 136, "symmetry": "Bu (⊥ b)", "relative_intensity": 27, "raman_active": false, "kinetic_energy": "Sr 54%, As 41%"}, {"frequency_cm-1": 137, "symmetry": "Bg", "relative_intensity": null, "raman_active": true, "kinetic_energy": "As 59%, Sr 36%"}, {"frequency_cm-1": 141, "symmetry": "Au (∥ b)", "relative_intensity": 100, "raman_active": false, "kinetic_energy": "As 58%, Sr 41%"}, {"frequency_cm-1": 141, "symmetry": "Ag", "relative_intensity": null, "raman_active": true, "kinetic_energy": "Sr 62%, As 37%"}, {"frequency_cm-1": 142, "symmetry": "Au (∥ b)", "relative_intensity": 3, "raman_active": false, "kinetic_energy": "Sr 52%, As 46%"}, {"frequency_cm-1": 143, "symmetry": "Bg", "relative_intensity": null, "raman_active": true, "kinetic_energy": "Sr 63%, As 32%"}, {"frequency_cm-1": 143, "symmetry": "Bu (⊥ b)", "relative_intensity": 14, "raman_active": false, "kinetic_energy": "Sr 61%, As 37%"}, {"frequency_cm-1": 145, "symmetry": "Bu (⊥ b)", "relative_intensity": 42, "raman_active": false, "kinetic_energy": "As 51%, Sr 47%"}, {"frequency_cm-1": 146, "symmetry": "Au (∥ b)", "relative_intensity": 2, "raman_active": false, "kinetic_energy": "Sr 59%, As 36%"}, {"frequency_cm-1": 147, "symmetry": "Bg", "relative_intensity": null, "raman_active": true, "kinetic_energy": "As 55%, Sr 45%"}, {"frequency_cm-1": 148, "symmetry": "Ag", "relative_intensity": null, "raman_active": true, "kinetic_energy": "As 52%, Sr 47%"}, {"frequency_cm-1": 150, "symmetry": "Ag", "relative_intensity": null, "raman_active": true, "kinetic_energy": "As 61%, Sr 35%"}, {"frequency_cm-1": 151, "symmetry": "Bg", "relative_intensity": null, "raman_active": true, "kinetic_energy": "As 59%, Sr 38%"}, {"frequency_cm-1": 161, "symmetry": "Bu (⊥ b)", "relative_intensity": 19, "raman_active": false, "kinetic_energy": "As 68%, Sr 26%"}, {"frequency_cm-1": 166, "symmetry": "Ag", "relative_intensity": null, "raman_active": true, "kinetic_energy": "As 71%, Sn 26%"}, {"frequency_cm-1": 171, "symmetry": "Au (∥ b)", "relative_intensity": 3, "raman_active": false, "kinetic_energy": "As 78%, Sn 20%"}, {"frequency_cm-1": 171, "symmetry": "Bu (⊥ b)", "relative_intensity": 1, "raman_active": false, "kinetic_energy": "As 65%, Sr 17%, Sn 17%"}, {"frequency_cm-1": 174, "symmetry": "Bg", "relative_intensity": null, "raman_active": true, "kinetic_energy": "As 76%, Sn 18%"}, {"frequency_cm-1": 180, "symmetry": "Bu (⊥ b)", "relative_intensity": 18, "raman_active": false, "kinetic_energy": "As 82%, Sn 15%", "motion": "stretches Sn–As"}, {"frequency_cm-1": 181, "symmetry": "Ag", "relative_intensity": null, "raman_active": true, "kinetic_energy": "As 81%", "motion": "stretches Sn–As"}, {"frequency_cm-1": 183, "symmetry": "Au (∥ b)", "relative_intensity": 0, "raman_active": false, "kinetic_energy": "As 82%", "motion": "stretches Sn–As"}, {"frequency_cm-1": 184, "symmetry": "Bg", "relative_intensity": null, "raman_active": true, "kinetic_energy": "As 80%", "motion": "stretches Sn–As"}, {"frequency_cm-1": 194, "symmetry": "Ag", "relative_intensity": null, "raman_active": true, "kinetic_energy": "As 66%, Sn 33%", "motion": "stretches Sn–As"}, {"frequency_cm-1": 195, "symmetry": "Bu (⊥ b)", "relative_intensity": 59, "raman_active": false, "kinetic_energy": "As 66%, Sn 33%", "motion": "stretches Sn–As"}, {"frequency_cm-1": 197, "symmetry": "Au (∥ b)", "relative_intensity": 16, "raman_active": false, "kinetic_energy": "As 57%, Sn 42%", "motion": "stretches Sn–As"}, {"frequency_cm-1": 198, "symmetry": "Bg", "relative_intensity": null, "raman_active": true, "kinetic_energy": "As 54%, Sn 46%", "motion": "stretches Sn–As"}, {"frequency_cm-1": 199, "symmetry": "Ag", "relative_intensity": null, "raman_active": true, "kinetic_energy": "As 51%, Sn 48%", "motion": "stretches Sn–As"}, {"frequency_cm-1": 201, "symmetry": "Bu (⊥ b)", "relative_intensity": 0, "raman_active": false, "kinetic_energy": "Sn 51%, As 45%", "motion": "stretches Sn–As"}, {"frequency_cm-1": 204, "symmetry": "Au (∥ b)", "relative_intensity": 13, "raman_active": false, "kinetic_energy": "As 56%, Sn 43%", "motion": "stretches Sn–As"}, {"frequency_cm-1": 205, "symmetry": "Bg", "relative_intensity": null, "raman_active": true, "kinetic_energy": "As 54%, Sn 43%", "motion": "stretches Sn–As"}, {"frequency_cm-1": 209, "symmetry": "Au (∥ b)", "relative_intensity": 22, "raman_active": false, "kinetic_energy": "As 57%, Sn 42%", "motion": "stretches Sn–As"}, {"frequency_cm-1": 214, "symmetry": "Ag", "relative_intensity": null, "raman_active": true, "kinetic_energy": "As 53%, Sn 46%", "motion": "stretches Sn–As"}, {"frequency_cm-1": 214, "symmetry": "Bu (⊥ b)", "relative_intensity": 33, "raman_active": false, "kinetic_energy": "As 52%, Sn 47%", "motion": "stretches Sn–As"}, {"frequency_cm-1": 216, "symmetry": "Bg", "relative_intensity": null, "raman_active": true, "kinetic_energy": "As 56%, Sn 42%", "motion": "stretches Sn–As"}, {"frequency_cm-1": 223, "symmetry": "Au (∥ b)", "relative_intensity": 1, "raman_active": false, "kinetic_energy": "Sn 55%, As 44%", "motion": "stretches Sn–As"}, {"frequency_cm-1": 223, "symmetry": "Bg", "relative_intensity": null, "raman_active": true, "kinetic_energy": "Sn 50%, As 49%", "motion": "stretches Sn–As"}, {"frequency_cm-1": 224, "symmetry": "Bu (⊥ b)", "relative_intensity": 41, "raman_active": false, "kinetic_energy": "As 52%, Sn 47%", "motion": "stretches Sn–As"}, {"frequency_cm-1": 225, "symmetry": "Ag", "relative_intensity": null, "raman_active": true, "kinetic_energy": "As 49%, Sn 49%", "motion": "stretches Sn–As"}, {"frequency_cm-1": 232, "symmetry": "Au (∥ b)", "relative_intensity": 7, "raman_active": false, "kinetic_energy": "Sn 50%, As 49%", "motion": "stretches Sn–As"}, {"frequency_cm-1": 232, "symmetry": "Bu (⊥ b)", "relative_intensity": 51, "raman_active": false, "kinetic_energy": "As 57%, Sn 41%", "motion": "stretches Sn–As"}, {"frequency_cm-1": 233, "symmetry": "Ag", "relative_intensity": null, "raman_active": true, "kinetic_energy": "As 56%, Sn 42%", "motion": "stretches Sn–As"}, {"frequency_cm-1": 234, "symmetry": "Bg", "relative_intensity": null, "raman_active": true, "kinetic_energy": "As 50%, Sn 48%", "motion": "stretches Sn–As"}]}, "ground_state": {"method": "r²SCAN+rVV10", "program": "dft", "energy_above_hull_meV_per_atom": 0, "magnetic_order": "none"}, "notes_on_the_results": {"notes": ["The Born charges, as means over directions and each element's atoms, are 2.48 for Sr, 2.01 for Sn and −2.87 for As. A line's dipole needn't follow from the mean Born charges, since their principal values run from 1.71 to 3.20 for Sr, from 0.98 to 2.93 for Sn and from −3.93 to −1.84 for As.", "The remaining notes are on the crystal's structure and ground state.", "Learned potentials relaxed some other structures of this formula and put them higher, and DFT didn't calculate them, so one may still be lower.", "At its size, the gap in r²SCAN+rVV10 is typically 20 to 40% too narrow, by our tests, and can be under half the real one."]}, "run_times": {"this_property": ["r²SCAN+rVV10 finite-difference Γ-point phonons with their ground state (36 atoms, 24 k-points): 26 min on 16 vCPUs (Intel Xeon).", "r²SCAN DFPT permittivity and Born charges with their ground state (36 atoms, 24 k-points, 50-point k-mesh for the density and further k-points of its own for the field's response): 30 min on 16 vCPUs (Intel Xeon).", "Together these used 15 vCPU-hours."]}}